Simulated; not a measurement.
{"formula": "Sr(NO3)2", "space_group": "Pa-3", "property": "the elastic constants, and the bulk, shear and Young's moduli", "method": {"name": "small strains, starting from the crystal as relaxed in PBE+D3", "program": "our DFT code", "run_in": "PBE+D3", "as_run": ["Our DFT code strained the relaxed crystal, in PBE+D3."], "in_general": "The cell is strained slightly along each independent direction, its atoms are relaxed, and the elastic constants are read from the stresses, in the ground state's own method and magnetic order. The moduli are Hill's means for a dense polycrystal at 0 K. They say how a perfect crystal gives at first, and nothing of when it yields or breaks. Our DFT code, VASP or ABINIT gives the forces and stresses, and our own scripts fit the constants to them. Outside our DFT code they also relax the atoms, and they correct VASP's stress for its cutoff."}, "notes": ["Our DFT code strained the relaxed crystal, in PBE+D3."], "structure": {"cell": {"a": 7.827}, "sites": [["Sr", "4a", 0, 0, 0], ["N", "8c", 0.3433, 0.3433, 0.3433], ["O", "24d", 0.0254, 0.7282, 0.783]], "relaxed_in": "PBE+D3", "starting_structure": "a measured one from the Crystallography Open Database"}, "values": {"bulk_modulus_in_GPa": 33, "shear_modulus_in_GPa": 12, "Young's_modulus_in_GPa": 32}, "notes_on_the_results": {"notes": ["Elastic constants in GPa (atoms relaxed under strains of about 1%): C₁₁ = 43.1, C₁₂ = 28.2, C₄₄ = 16.8.", "A polycrystal, by Hill's mean: bulk modulus 33.2 GPa, shear modulus 12.1 GPa, Young's modulus 32.4 GPa, Poisson's ratio 0.34."]}, "run_times": {"this_calculation": ["Our DFT code, PBE+D3 relaxation in a fixed cell for the elastic constants, 3 runs (36 atoms, 54 k-points): from 8 s (3 steps) to 35 s (6 steps) on 16 vCPUs (AMD EPYC), summing to 74 s."]}}